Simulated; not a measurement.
{"formula": "RbK2PdF5", "space_group": "P4/mbm", "property": "lattice thermal conductivity", "of": {"temperature_K": 300}, "method": {"name": "harmonic phonons by finite displacements in r²SCAN", "program": "Our DFT code for the forces and phonopy 4.13 for the interpolation, with our own scripts for the force constants and sums", "known_error": "In our tests of r²SCAN, 11 of 136 crystals with a measured structure had an imaginary mode, and in 7 crystals whose lowest mode was at 20i to 73i cm⁻¹, VASP's lay within 9 cm⁻¹ of it."}, "notes": ["The remaining notes are on the crystal's structure and ground state.", "In our tests on compounds of Rh, Ir, Pd, Pt or Au with oxygen or a halogen, the gap in r²SCAN was typically 30 to 50% narrower than HSE06's, which may itself be too wide."], "values": {"conductivity_W_per_m_K": null}, "structure": {"cell": {"a": 7.154, "c": 6.215}, "sites": [["Rb", "2a", 0, 0, 0], ["K", "4h", 0.1725, 0.6725, 0.5], ["Pd", "2d", 0, 0.5, 0], ["F", "2b", 0, 0, 0.5], ["F", "8k", 0.363, 0.863, 0.2224]], "relaxed_in": "r²SCAN", "starting_structure": "a calculated one from the Materials Project"}, "ground_state": {"method": "r²SCAN", "program": "our DFT code", "energy_above_hull_meV_per_atom": 0, "magnetic_order": "none"}, "notes_on_the_results": {"notes": ["No conductivity was calculated, since the Boltzmann equation needs every phonon to be real.", "There are imaginary modes at 2 of the 6 wavevectors that were calculated. The lowest calculated mode is 17i cm⁻¹ at M. It has 57% of its kinetic energy on Rb and 43% on F, and moves the atoms mostly along c. F moves furthest. So the crystal would probably distort at 0 K, unless zero-point motion prevents it. Heat can make such a structure stable, which harmonic phonons can't show."]}, "run_times": {"this_property": ["Our DFT code, r²SCAN single point (18 atoms, 64 k-points): 19 s on 4 vCPUs (AMD EPYC).", "Our DFT code, r²SCAN single point, 42 runs: from 10 s (18 atoms, 64 k-points) to 36 s (36 atoms, 32 k-points) on 16 vCPUs (AMD EPYC), summing to 17 min.", "Our DFT code, r²SCAN DFPT permittivity and Born charges with their ground state (18 atoms, 48 k-points, further k-points of its own for the field's response): 15 s on 16 vCPUs (AMD EPYC).", "phonopy, phonon spectrum and thermal properties from given force constants (18 atoms): 3 s on 4 vCPUs (AMD EPYC).", "phonopy, phonon density of states from given force constants (18 atoms): 2 s on 4 vCPUs (AMD EPYC).", "Together these used 4.5 vCPU-hours."]}}